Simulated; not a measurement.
{"formula": "NbIr3", "space_group": "Pm-3m", "property": "Raman spectrum", "method": {"name": "harmonic modes at Γ, from force constants by perturbation theory in r²SCAN", "program": "The DFT code, with our own scripts for the modes and their symmetries", "known_error": "In our tests on 8 metals, half of 23 measured Raman lines were met within 2.1%, but three were 13 to 15% off."}, "notes": ["The k-points can move a metal's low modes far: in our tests a denser mesh raised one by half in one metal, and made a large imaginary one real in another.", "The values leave out spin–orbit coupling.", "The remaining notes are on the crystal's structure and ground state.", "A real form can lie above another if it is made at high pressure or temperature. DFT can also misrank two forms, as r²SCAN puts rutile above anatase, and hcp Co above bcc."], "caution": "The crystal's structure or ground state is in some doubt; see the notes after the results.", "values": {"lines_allowed_by_symmetry": 0, "strongest_line_cm-1": null, "strongest_line_percent_of_area": null, "strongest_line_efficiency_1e-9_per_cm_per_sr": 0, "total_efficiency_1e-9_per_cm_per_sr": 0, "lines": [], "optical_modes_by_where_symmetry_allows_them": {"infrared": "2T1u", "neither Raman nor infrared": "T2u"}}, "structure": {"cell": {"a": 3.899}, "sites": [["Nb", "1a", 0, 0, 0], ["Ir", "3c", 0, 0.5, 0.5]], "relaxed_in": "r²SCAN", "starting_structure": "a measured one from the Crystallography Open Database"}, "ground_state": {"method": "r²SCAN", "program": "dft", "energy_above_hull_meV_per_atom": 9, "magnetic_order": "none"}, "notes_on_the_results": {"notes": ["There is no first-order Raman line. Weaker scattering by pairs of phonons isn't calculated.", "A separate calculation of its harmonic spectrum, by frozen waves, found no imaginary mode at its own wavevectors.", "The remaining notes are on the crystal's structure and ground state.", "The crystal lies 9 meV per atom above another structure of this formula, one built by analogy with a form of NbRh₃, in space group P6_3/mmc."]}, "run_times": {"this_property": ["r²SCAN DFPT Γ-point phonons with their ground state (4 atoms, 3,456 k-points): 2.1 min on 16 vCPUs (AMD EPYC)."]}}